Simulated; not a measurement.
{"formula": "SiC", "space_group": "P3m1", "property": "band gap under pressure", "method": {"name": "r²SCAN, from cells of slightly less and more volume with the shape and atoms relaxed, at 0 K", "program": "dft", "known_error": "In our tests of r²SCAN on nine mostly stiff crystals without moments, the gap's dE/d ln V was on average 1.0 eV from the measured one and its dE/dP 7 meV per GPa, though a soft crystal's error per GPa can be many times that."}, "notes": ["The remaining notes are on the crystal's structure and ground state.", "The gap in r²SCAN is typically 20 to 30% too narrow, by our tests."], "caution": "Some of these results are doubtful; see the notes after them.", "structure": {"cell": {"a": 3.078, "c": 98.218}, "sites": [["Si", "1a", 0, 0, 0], ["Si", "1a", 0, 0, 0.0513], ["Si", "1a", 0, 0, 0.1026], ["Si", "1a", 0, 0, 0.1539], ["Si", "1a", 0, 0, 0.2565], ["Si", "1a", 0, 0, 0.3078], ["Si", "1a", 0, 0, 0.4103], ["Si", "1a", 0, 0, 0.4616], ["Si", "1a", 0, 0, 0.5129], ["Si", "1a", 0, 0, 0.5898], ["Si", "1a", 0, 0, 0.6923], ["Si", "1a", 0, 0, 0.7437], ["Si", "1a", 0, 0, 0.8462], ["Si", "1a", 0, 0, 0.8975], ["Si", "1b", "1/3", "2/3", 0.0256], ["Si", "1b", "1/3", "2/3", 0.1282], ["Si", "1b", "1/3", "2/3", 0.1796], ["Si", "1b", "1/3", "2/3", 0.2309], ["Si", "1b", "1/3", "2/3", 0.3334], ["Si", "1b", "1/3", "2/3", 0.3847], ["Si", "1b", "1/3", "2/3", 0.4872], ["Si", "1b", "1/3", "2/3", 0.5385], ["Si", "1b", "1/3", "2/3", 0.6411], ["Si", "1b", "1/3", "2/3", 0.718], ["Si", "1b", "1/3", "2/3", 0.7949], ["Si", "1b", "1/3", "2/3", 0.8718], ["Si", "1b", "1/3", "2/3", 0.9487], ["Si", "1c", "2/3", "1/3", 0.0769], ["Si", "1c", "2/3", "1/3", 0.2052], ["Si", "1c", "2/3", "1/3", 0.2821], ["Si", "1c", "2/3", "1/3", 0.359], ["Si", "1c", "2/3", "1/3", 0.4359], ["Si", "1c", "2/3", "1/3", 0.5642], ["Si", "1c", "2/3", "1/3", 0.6154], ["Si", "1c", "2/3", "1/3", 0.6667], ["Si", "1c", "2/3", "1/3", 0.7693], ["Si", "1c", "2/3", "1/3", 0.8206], ["Si", "1c", "2/3", "1/3", 0.9231], ["Si", "1c", "2/3", "1/3", 0.9744], ["C", "1a", 0, 0, 0.0321], ["C", "1a", 0, 0, 0.0834], ["C", "1a", 0, 0, 0.1347], ["C", "1a", 0, 0, 0.2372], ["C", "1a", 0, 0, 0.2885], ["C", "1a", 0, 0, 0.391], ["C", "1a", 0, 0, 0.4423], ["C", "1a", 0, 0, 0.4936], ["C", "1a", 0, 0, 0.5705], ["C", "1a", 0, 0, 0.6731], ["C", "1a", 0, 0, 0.7244], ["C", "1a", 0, 0, 0.8269], ["C", "1a", 0, 0, 0.8782], ["C", "1a", 0, 0, 0.9808], ["C", "1b", "1/3", "2/3", 0.0064], ["C", "1b", "1/3", "2/3", 0.109], ["C", "1b", "1/3", "2/3", 0.1604], ["C", "1b", "1/3", "2/3", 0.2116], ["C", "1b", "1/3", "2/3", 0.3141], ["C", "1b", "1/3", "2/3", 0.3654], ["C", "1b", "1/3", "2/3", 0.4679], ["C", "1b", "1/3", "2/3", 0.5193], ["C", "1b", "1/3", "2/3", 0.6218], ["C", "1b", "1/3", "2/3", 0.6987], ["C", "1b", "1/3", "2/3", 0.7756], ["C", "1b", "1/3", "2/3", 0.8525], ["C", "1b", "1/3", "2/3", 0.9295], ["C", "1c", "2/3", "1/3", 0.0577], ["C", "1c", "2/3", "1/3", 0.1859], ["C", "1c", "2/3", "1/3", 0.2628], ["C", "1c", "2/3", "1/3", 0.3397], ["C", "1c", "2/3", "1/3", 0.4166], ["C", "1c", "2/3", "1/3", 0.5449], ["C", "1c", "2/3", "1/3", 0.5962], ["C", "1c", "2/3", "1/3", 0.6475], ["C", "1c", "2/3", "1/3", 0.75], ["C", "1c", "2/3", "1/3", 0.8013], ["C", "1c", "2/3", "1/3", 0.9039], ["C", "1c", "2/3", "1/3", 0.9552]], "relaxed_in": "r²SCAN", "starting_structure": "a calculated one from the Materials Project"}, "values": {"gap_slope_with_pressure_meV_per_GPa": 0.2, "gap_slope_with_log_volume_eV": -0.04, "least_direct_gap_slope_with_log_volume_eV": -0.3, "hydrostatic_bulk_modulus_GPa": 228}, "measured": ["Measured on SiC (phase not stated): bulk modulus 221 GPa.", "Measured on SiC (phase not stated): bulk modulus 224 GPa.", "Measured on SiC (β (cubic), F-43m): bulk modulus 224 GPa.", "Measured on SiC (3C, F-43m): pressure slope of the gap -3.4 meV/GPa (indirect gap, linear coefficient, optical absorption).", "Measured on SiC (3C, F-43m): pressure slope of the gap -3.4 meV/GPa (reanalysed experimental data, absorption edge)."], "ground_state": {"method": "r²SCAN", "program": "dft", "energy_above_hull_meV_per_atom": 0, "band_gap_eV": 2.27, "magnetic_order": "none"}, "notes_on_the_results": {"notes": ["With 2% less and more volume (steps of 0.02 in ln V), and the shape and atoms relaxed, the pressure changes by +4.73 and −4.38 GPa, which is a bulk modulus of 228 GPa. Each 1% of volume changes a by 0.33% and c by 0.33%.", "The r²SCAN gap changes by +1 meV when squeezed and by −1 meV when stretched, so dE/d ln V is −0.04 eV and dE/dP is 0.2 meV per GPa.", "The least direct gap changes by +6 meV when squeezed and by −6 meV when stretched, so its dE/d ln V is −0.30 eV and its dE/dP is 1.3 meV per GPa.", "A slope of under 1 eV in the volume is within the method's error, so even its sign is unsure."]}, "run_times": {"this_property": ["r²SCAN relaxation in a fixed cell, 5 runs (78 atoms, 144 k-points): from 47 s (2 steps) to 70 s (4 steps) on 16 vCPUs (AMD EPYC), summing to 5.0 min.", "r²SCAN single point with band energies, 3 runs (78 atoms, 64 k-points, bands at 23 k-points): 26 to 41 s each on 16 vCPUs (AMD EPYC), summing to 97 s.", "Together these used 1.8 vCPU-hours."]}}